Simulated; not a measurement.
{"material": "amorphous Al₇₁Si₁₅Ca₁₄ oxide", "nominal_atomic_percent": {"Al": 28.34, "Ca": 5.59, "O": 60.08, "Si": 5.99}, "how_its_cells_were_made": "The learned potential PET-MAD-S 1.6 cooled 6 melts of about 99 atoms (starting temperature 3200 to 3700 K) at 70 to 81 K/ps, with its pressure corrected to DFT's, to 45% of their starting temperature, and then to 300 K in a few ps. VASP, in r²SCAN+rVV10 without spin, then relaxed each glass's atoms and volume at 0 K. Springs kept the hot anions from pairing. So fast a quench leaves more disorder than a real glass has, and the composition may really crystallise or unmix.", "cell": "Number 2 of 6. One cell's values scatter about the glass's.", "atoms_in_the_cell": {"Al": 28, "Ca": 5, "O": 59, "Si": 6}, "structure": {"method": "A learned potential's quench, last relaxed in r²SCAN+rVV10 by our DFT code.", "cubic_cell_side_angstrom": 10.466, "positions_angstrom": {"Al": [[0.61, 3.33, 7.74], [0.58, 6.63, 1.2], [2.92, 1.42, 7.3], [9.03, 10.44, 4.03], [1.44, 3.62, 0.16], [4.33, 1.64, 4.58], [0.44, 0.41, 9.06], [8.8, 1.04, 6.94], [2.82, 5.56, 7.65], [8.87, 3.39, 9.8], [8.85, 4.1, 6.56], [5.68, 9.51, 0.82], [5.81, 2.61, 7.19], [7.84, 5.89, 0.74], [7.51, 8.54, 3.02], [4.5, 1.84, 9.91], [6.4, 9.29, 5.35], [2.26, 3.63, 5.35], [4.47, 4.66, 10.12], [10.35, 6.63, 7.24], [2.02, 8.12, 9.19], [4.65, 7.37, 7.79], [6.64, 3.46, 4.31], [7.48, 6.15, 4.89], [4.47, 5.84, 4.8], [7.37, 0.6, 9.22], [0.6, 0.98, 1.79], [6.95, 2.9, 1.02]], "Ca": [[0.93, 9.45, 6.2], [2.78, 8.4, 2.53], [9.67, 3.42, 3.16], [2.68, 4.12, 2.56], [9.33, 8.88, 10.46]], "O": [[6.82, 6.52, 2.05], [4.08, 5.8, 8.85], [9.69, 2.56, 6.96], [1.04, 2.64, 1.55], [3.57, 4.4, 4.56], [0.12, 3.48, 9.46], [8.23, 4.19, 8.37], [5.87, 4.3, 7.6], [10.35, 4.91, 7.01], [4.56, 10.09, 2.1], [7.31, 10.12, 4.02], [9.61, 0.24, 5.63], [0.03, 7.42, 5.61], [4.87, 7.9, 0.94], [4.83, 10.44, 4.94], [3.83, 2.01, 2.94], [2.01, 0.12, 2.46], [4.37, 6.84, 3.32], [9.73, 1.06, 2.9], [1.45, 7.91, 0.39], [9.2, 0.43, 8.54], [1.49, 6.7, 8.08], [7.37, 9.21, 9.23], [8.22, 3.52, 5.03], [7.87, 5.68, 6.57], [8.32, 4.16, 0.88], [1.34, 5.13, 0.98], [6.1, 5.14, 4.55], [3.87, 6.32, 6.42], [2.66, 8.77, 4.81], [5.76, 0.49, 10.14], [6.83, 7.74, 4.48], [0.17, 0.27, 0.28], [3.66, 8.38, 8.75], [3.25, 1.13, 0.4], [1.4, 1.63, 8.13], [3.07, 3.55, 10.0], [7.32, 9.19, 1.43], [2.92, 1.98, 5.61], [6.84, 5.7, 9.77], [0.82, 7.02, 2.97], [4.41, 1.92, 8.09], [9.34, 6.77, 0.79], [7.11, 1.46, 7.57], [6.78, 2.85, 2.71], [5.63, 2.49, 5.4], [7.57, 9.26, 6.66], [5.01, 8.55, 6.35], [9.32, 8.64, 3.5], [1.0, 3.79, 4.25], [8.97, 6.05, 3.95], [6.45, 7.09, 7.86], [7.96, 1.95, 10.31], [5.56, 3.2, 10.43], [9.09, 7.53, 8.14], [0.91, 9.31, 8.5], [4.51, 5.28, 1.3], [2.21, 3.98, 7.13], [2.98, 10.21, 6.88]], "Si": [[5.17, 6.63, 1.89], [3.77, 9.43, 5.73], [7.01, 5.36, 8.13], [10.09, 7.23, 4.03], [3.43, 0.76, 1.95], [7.65, 8.29, 7.93]]}}, "density": {"method": "The volume that VASP's r²SCAN+rVV10 gave after the learned potential's quench.", "known_error": "It was 4% from the measured density (root mean square) in 45 oxide glasses and dense films.", "g_per_cm3": 3.0}, "thermal_conductivity": {"method": "Calculated by the harmonic theory of Allen and Feldman, in r²SCAN+rVV10 without spin, by our plane-wave PAW DFT code. That relaxed the cell's atoms again at its volume, to 0.003 eV/Å, and found its force constants by perturbation theory, at 500 eV and Γ. They were interpolated to 4×4×4 wavevectors, with the long-ranged forces of the Born charges. A mode's diffusivity sums its couplings to the others by the heat flux, and we gave that sum's delta function a Gaussian's standard deviation of 1.5 meV, which is four spacings of the lower half of the modes. The modes have Bose–Einstein statistics, and the structure is frozen at every temperature. Anharmonicity, the long free paths of sound waves, any electrons' heat and a film's interfaces are left out.", "known_error": "It usually reads low, and it failed its check on films. For about 55 bulk oxide glasses at room temperature, it gave a median 0.8 of the measured value, and 0.65 to 1.1 for eight in ten. About a quarter of those were measured as diffusivities, which we multiplied by our own heat capacities. For 19 oxide and nitride films the median was 0.8 too, but that range was 0.5 to 1.6, and it predicted the changes between one laboratory's films no better than assuming none. In–Zn and In–Ga–Zn oxides read 0.45 to 0.75, and no oxide of Hf or Zr could be checked. Other temperatures are nearly unchecked, and the cold values can be much lower still, as Si₃N₄'s was at 100 K.", "at_300_k_w_per_m_k": 1.23, "along_x_y_and_z_at_300_k_w_per_m_k": [1.23, 1.19, 1.26], "by_temperature_w_per_m_k": {"100 K": 0.519, "150 K": 0.786, "200 K": 0.982, "250 K": 1.12, "300 K": 1.23, "400 K": 1.36, "500 K": 1.44, "600 K": 1.49}}, "dielectric_response": {"method": "Perturbation theory in r²SCAN+rVV10 by our DFT code, on a shifted 2×2×2 mesh, with the ions' part from the harmonic modes at Γ. One soft mode can dominate that part in a cell.", "known_error": "These weren't themselves checked against measurements. In 356 oxide cells both constants were a median 2% above those of a method in VASP, whose static constant erred by about 25% against measured oxides. That one was 1.6 to 1.8 times too high for five of nine films with much La or Zr, and only 0.4 to 0.6 of the four highest measured constants, those of Nb₂O₅, SrTa₂O₆, LaLuO₃ and a bismuth borate.", "electronic_dielectric_constant": 2.75, "static_dielectric_constant": 8.47, "mean_born_charges_e": {"Al": 2.71, "Ca": 2.37, "O": -1.8, "Si": 3.1}}, "run_times": ["r²SCAN+rVV10 relaxation, perturbation theory with a field and Allen–Feldman sums in our DFT code (98 atoms): 373 s on 16 vCPUs (AMD EPYC)."]}